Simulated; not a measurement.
{"formula": "Ag2Si2O5", "space_group": "Pbcn", "property": "infrared spectrum", "method": {"name": "r²SCAN, from the harmonic vibrations at Γ and the Born charges", "program": "dft", "known_error": "In our tests of r²SCAN on 200 measured infrared and Raman lines of 41 crystals, half of the frequencies were within 1.6% and nine in ten within 7%, soft ones worst, but no intensity was compared with a measurement."}, "notes": ["By symmetry, the optical modes are 13Ag + 14B1g + 13B2g + 14B3g, seen in Raman spectra alone; 13B1u + 12B2u + 13B3u, seen in infrared spectra alone; and 13Au, seen in neither.", "Only a few kinds of bond are examined in naming a mode's motion, so it may also stretch others.", "The lines are at their harmonic, transverse frequencies, and a negative one is imaginary. Stability away from Γ wasn't calculated. Intensities are areas, averaged over directions and for a mole of the formula as it's written. A relative one has the largest as 100, and is null where symmetry forbids the line. Brackets give the direction of the field that is absorbed. Only the main shares of the kinetic energy are given.", "The remaining notes are on the crystal's structure and ground state.", "r²SCAN puts Cu's and Ag's filled d levels too high, so such a compound's gap is typically 0.8 to 1.5 eV too narrow, and can close."], "caution": "Some of these results are doubtful; see the notes after them.", "values": {"infrared_active_lines": 38, "strongest_line_cm-1": null, "as_calculated_for_the_unstable_structure": {"strongest_line_cm-1": 1176, "its_intensity_km_per_mol": 1106, "total_intensity_km_per_mol": 6374, "highest_polar_longitudinal_frequency_cm-1": 1257, "lines": [{"frequency_cm-1": -27, "symmetry": "B1g", "relative_intensity": null, "raman_active": true, "kinetic_energy": "Ag 71%, O 19%"}, {"frequency_cm-1": 24, "symmetry": "B2g", "relative_intensity": null, "raman_active": true, "kinetic_energy": "Ag 98%"}, {"frequency_cm-1": 36, "symmetry": "Ag", "relative_intensity": null, "raman_active": true, "kinetic_energy": "Ag 42%, O 33%, Si 24%"}, {"frequency_cm-1": 37, "symmetry": "B1u (∥ c)", "relative_intensity": 0, "raman_active": false, "kinetic_energy": "Ag 92%"}, {"frequency_cm-1": 38, "symmetry": "B3u (∥ a)", "relative_intensity": 0, "raman_active": false, "kinetic_energy": "Ag 82%"}, {"frequency_cm-1": 38, "symmetry": "Au", "relative_intensity": null, "raman_active": false, "kinetic_energy": "Ag 87%"}, {"frequency_cm-1": 47, "symmetry": "B3g", "relative_intensity": null, "raman_active": true, "kinetic_energy": "Ag 99%"}, {"frequency_cm-1": 48, "symmetry": "Ag", "relative_intensity": null, "raman_active": true, "kinetic_energy": "Ag 99%"}, {"frequency_cm-1": 50, "symmetry": "B1g", "relative_intensity": null, "raman_active": true, "kinetic_energy": "Ag 75%, O 18%"}, {"frequency_cm-1": 50, "symmetry": "B1u (∥ c)", "relative_intensity": 0, "raman_active": false, "kinetic_energy": "Ag 85%"}, {"frequency_cm-1": 53, "symmetry": "B2u (∥ b)", "relative_intensity": 1, "raman_active": false, "kinetic_energy": "Ag 94%"}, {"frequency_cm-1": 55, "symmetry": "B3g", "relative_intensity": null, "raman_active": true, "kinetic_energy": "Ag 62%, O 35%"}, {"frequency_cm-1": 62, "symmetry": "Au", "relative_intensity": null, "raman_active": false, "kinetic_energy": "Ag 88%"}, {"frequency_cm-1": 66, "symmetry": "B3g", "relative_intensity": null, "raman_active": true, "kinetic_energy": "Ag 87%"}, {"frequency_cm-1": 74, "symmetry": "Ag", "relative_intensity": null, "raman_active": true, "kinetic_energy": "Ag 83%, O 15%"}, {"frequency_cm-1": 75, "symmetry": "B3u (∥ a)", "relative_intensity": 1, "raman_active": false, "kinetic_energy": "Ag 75%, O 18%"}, {"frequency_cm-1": 78, "symmetry": "B2g", "relative_intensity": null, "raman_active": true, "kinetic_energy": "Ag 76%, O 22%"}, {"frequency_cm-1": 79, "symmetry": "B2u (∥ b)", "relative_intensity": 5, "raman_active": false, "kinetic_energy": "Ag 48%, O 30%, Si 22%"}, {"frequency_cm-1": 86, "symmetry": "Au", "relative_intensity": null, "raman_active": false, "kinetic_energy": "Ag 95%"}, {"frequency_cm-1": 94, "symmetry": "B1g", "relative_intensity": null, "raman_active": true, "kinetic_energy": "Ag 78%, O 15%"}, {"frequency_cm-1": 99, "symmetry": "B3u (∥ a)", "relative_intensity": 3, "raman_active": false, "kinetic_energy": "Ag 51%, O 37%"}, {"frequency_cm-1": 100, "symmetry": "Ag", "relative_intensity": null, "raman_active": true, "kinetic_energy": "Ag 58%, O 23%, Si 19%"}, {"frequency_cm-1": 108, "symmetry": "B3g", "relative_intensity": null, "raman_active": true, "kinetic_energy": "O 61%, Si 21%, Ag 19%"}, {"frequency_cm-1": 108, "symmetry": "B1u (∥ c)", "relative_intensity": 0, "raman_active": false, "kinetic_energy": "O 78%"}, {"frequency_cm-1": 108, "symmetry": "B2u (∥ b)", "relative_intensity": 0, "raman_active": false, "kinetic_energy": "Ag 82%"}, {"frequency_cm-1": 111, "symmetry": "B2g", "relative_intensity": null, "raman_active": true, "kinetic_energy": "Ag 95%"}, {"frequency_cm-1": 122, "symmetry": "B1g", "relative_intensity": null, "raman_active": true, "kinetic_energy": "Ag 40%, O 34%, Si 26%"}, {"frequency_cm-1": 128, "symmetry": "B1u (∥ c)", "relative_intensity": 0, "raman_active": false, "kinetic_energy": "O 55%, Si 38%"}, {"frequency_cm-1": 131, "symmetry": "Au", "relative_intensity": null, "raman_active": false, "kinetic_energy": "O 74%, Ag 20%"}, {"frequency_cm-1": 136, "symmetry": "B3g", "relative_intensity": null, "raman_active": true, "kinetic_energy": "O 50%, Si 35%"}, {"frequency_cm-1": 148, "symmetry": "B2g", "relative_intensity": null, "raman_active": true, "kinetic_energy": "O 75%, Ag 21%"}, {"frequency_cm-1": 172, "symmetry": "B3u (∥ a)", "relative_intensity": 2, "raman_active": false, "kinetic_energy": "O 61%, Ag 23%, Si 16%"}, {"frequency_cm-1": 173, "symmetry": "B3g", "relative_intensity": null, "raman_active": true, "kinetic_energy": "O 71%, Si 26%"}, {"frequency_cm-1": 173, "symmetry": "B1g", "relative_intensity": null, "raman_active": true, "kinetic_energy": "O 67%, Ag 23%"}, {"frequency_cm-1": 184, "symmetry": "B1u (∥ c)", "relative_intensity": 6, "raman_active": false, "kinetic_energy": "O 52%, Ag 36%"}, {"frequency_cm-1": 191, "symmetry": "Ag", "relative_intensity": null, "raman_active": true, "kinetic_energy": "O 75%"}, {"frequency_cm-1": 196, "symmetry": "B2u (∥ b)", "relative_intensity": 0, "raman_active": false, "kinetic_energy": "O 82%"}, {"frequency_cm-1": 216, "symmetry": "B3u (∥ a)", "relative_intensity": 0, "raman_active": false, "kinetic_energy": "O 84%"}, {"frequency_cm-1": 224, "symmetry": "B1u (∥ c)", "relative_intensity": 0, "raman_active": false, "kinetic_energy": "O 88%"}, {"frequency_cm-1": 227, "symmetry": "B1g", "relative_intensity": null, "raman_active": true, "kinetic_energy": "O 86%"}, {"frequency_cm-1": 232, "symmetry": "Au", "relative_intensity": null, "raman_active": false, "kinetic_energy": "O 63%, Si 33%"}, {"frequency_cm-1": 233, "symmetry": "B2g", "relative_intensity": null, "raman_active": true, "kinetic_energy": "O 65%, Si 32%"}, {"frequency_cm-1": 234, "symmetry": "B3g", "relative_intensity": null, "raman_active": true, "kinetic_energy": "O 81%"}, {"frequency_cm-1": 248, "symmetry": "B2u (∥ b)", "relative_intensity": 9, "raman_active": false, "kinetic_energy": "O 93%"}, {"frequency_cm-1": 249, "symmetry": "Ag", "relative_intensity": null, "raman_active": true, "kinetic_energy": "O 95%"}, {"frequency_cm-1": 268, "symmetry": "Au", "relative_intensity": null, "raman_active": false, "kinetic_energy": "O 88%"}, {"frequency_cm-1": 278, "symmetry": "B2g", "relative_intensity": null, "raman_active": true, "kinetic_energy": "O 88%"}, {"frequency_cm-1": 329, "symmetry": "B3u (∥ a)", "relative_intensity": 0, "raman_active": false, "kinetic_energy": "O 94%"}, {"frequency_cm-1": 334, "symmetry": "B1g", "relative_intensity": null, "raman_active": true, "kinetic_energy": "O 94%"}, {"frequency_cm-1": 348, "symmetry": "B2g", "relative_intensity": null, "raman_active": true, "kinetic_energy": "O 88%"}, {"frequency_cm-1": 350, "symmetry": "Au", "relative_intensity": null, "raman_active": false, "kinetic_energy": "O 90%"}, {"frequency_cm-1": 352, "symmetry": "B1u (∥ c)", "relative_intensity": 2, "raman_active": false, "kinetic_energy": "O 76%, Si 23%"}, {"frequency_cm-1": 353, "symmetry": "B2u (∥ b)", "relative_intensity": 6, "raman_active": false, "kinetic_energy": "O 93%"}, {"frequency_cm-1": 355, "symmetry": "B3g", "relative_intensity": null, "raman_active": true, "kinetic_energy": "O 74%, Si 24%"}, {"frequency_cm-1": 358, "symmetry": "Ag", "relative_intensity": null, "raman_active": true, "kinetic_energy": "O 92%"}, {"frequency_cm-1": 367, "symmetry": "B3u (∥ a)", "relative_intensity": 2, "raman_active": false, "kinetic_energy": "O 56%, Si 43%"}, {"frequency_cm-1": 373, "symmetry": "B1g", "relative_intensity": null, "raman_active": true, "kinetic_energy": "O 55%, Si 44%"}, {"frequency_cm-1": 379, "symmetry": "Au", "relative_intensity": null, "raman_active": false, "kinetic_energy": "O 97%"}, {"frequency_cm-1": 379, "symmetry": "B2g", "relative_intensity": null, "raman_active": true, "kinetic_energy": "O 97%"}, {"frequency_cm-1": 385, "symmetry": "B2u (∥ b)", "relative_intensity": 0, "raman_active": false, "kinetic_energy": "O 93%"}, {"frequency_cm-1": 387, "symmetry": "Ag", "relative_intensity": null, "raman_active": true, "kinetic_energy": "O 93%"}, {"frequency_cm-1": 395, "symmetry": "B1g", "relative_intensity": null, "raman_active": true, "kinetic_energy": "O 89%"}, {"frequency_cm-1": 396, "symmetry": "B3u (∥ a)", "relative_intensity": 12, "raman_active": false, "kinetic_energy": "O 91%"}, {"frequency_cm-1": 443, "symmetry": "B1u (∥ c)", "relative_intensity": 18, "raman_active": false, "kinetic_energy": "O 71%, Si 29%"}, {"frequency_cm-1": 443, "symmetry": "B2u (∥ b)", "relative_intensity": 31, "raman_active": false, "kinetic_energy": "O 55%, Si 45%"}, {"frequency_cm-1": 444, "symmetry": "Ag", "relative_intensity": null, "raman_active": true, "kinetic_energy": "O 56%, Si 44%"}, {"frequency_cm-1": 453, "symmetry": "B3g", "relative_intensity": null, "raman_active": true, "kinetic_energy": "O 76%, Si 23%"}, {"frequency_cm-1": 483, "symmetry": "B1u (∥ c)", "relative_intensity": 23, "raman_active": false, "kinetic_energy": "O 73%, Si 26%"}, {"frequency_cm-1": 484, "symmetry": "Au", "relative_intensity": null, "raman_active": false, "kinetic_energy": "O 68%, Si 32%"}, {"frequency_cm-1": 488, "symmetry": "B2g", "relative_intensity": null, "raman_active": true, "kinetic_energy": "O 67%, Si 32%"}, {"frequency_cm-1": 488, "symmetry": "B3u (∥ a)", "relative_intensity": 14, "raman_active": false, "kinetic_energy": "O 63%, Si 37%"}, {"frequency_cm-1": 489, "symmetry": "B1g", "relative_intensity": null, "raman_active": true, "kinetic_energy": "O 63%, Si 37%"}, {"frequency_cm-1": 513, "symmetry": "B3g", "relative_intensity": null, "raman_active": true, "kinetic_energy": "O 79%, Si 20%"}, {"frequency_cm-1": 519, "symmetry": "Ag", "relative_intensity": null, "raman_active": true, "kinetic_energy": "O 66%, Si 34%"}, {"frequency_cm-1": 524, "symmetry": "B2u (∥ b)", "relative_intensity": 6, "raman_active": false, "kinetic_energy": "O 65%, Si 34%"}, {"frequency_cm-1": 583, "symmetry": "B1u (∥ c)", "relative_intensity": 8, "raman_active": false, "kinetic_energy": "Si 51%, O 48%"}, {"frequency_cm-1": 594, "symmetry": "B3g", "relative_intensity": null, "raman_active": true, "kinetic_energy": "Si 51%, O 49%"}, {"frequency_cm-1": 661, "symmetry": "Au", "relative_intensity": null, "raman_active": false, "kinetic_energy": "Si 68%, O 32%"}, {"frequency_cm-1": 662, "symmetry": "B2g", "relative_intensity": null, "raman_active": true, "kinetic_energy": "Si 69%, O 31%"}, {"frequency_cm-1": 743, "symmetry": "B1g", "relative_intensity": null, "raman_active": true, "kinetic_energy": "Si 78%, O 22%", "motion": "stretches Si–O"}, {"frequency_cm-1": 743, "symmetry": "B3u (∥ a)", "relative_intensity": 18, "raman_active": false, "kinetic_energy": "Si 79%, O 21%", "motion": "stretches Si–O"}, {"frequency_cm-1": 755, "symmetry": "B2g", "relative_intensity": null, "raman_active": true, "kinetic_energy": "Si 77%, O 23%", "motion": "stretches Si–O"}, {"frequency_cm-1": 755, "symmetry": "Au", "relative_intensity": null, "raman_active": false, "kinetic_energy": "Si 78%, O 22%", "motion": "stretches Si–O"}, {"frequency_cm-1": 765, "symmetry": "Ag", "relative_intensity": null, "raman_active": true, "kinetic_energy": "Si 85%", "motion": "stretches Si–O"}, {"frequency_cm-1": 766, "symmetry": "B2u (∥ b)", "relative_intensity": 8, "raman_active": false, "kinetic_energy": "Si 85%, O 15%", "motion": "stretches Si–O"}, {"frequency_cm-1": 921, "symmetry": "B3u (∥ a)", "relative_intensity": 41, "raman_active": false, "kinetic_energy": "O 71%, Si 29%", "motion": "stretches Si–O"}, {"frequency_cm-1": 933, "symmetry": "B1g", "relative_intensity": null, "raman_active": true, "kinetic_energy": "O 73%, Si 27%", "motion": "stretches Si–O"}, {"frequency_cm-1": 944, "symmetry": "Au", "relative_intensity": null, "raman_active": false, "kinetic_energy": "O 58%, Si 42%", "motion": "stretches Si–O"}, {"frequency_cm-1": 957, "symmetry": "B2g", "relative_intensity": null, "raman_active": true, "kinetic_energy": "O 60%, Si 40%", "motion": "stretches Si–O"}, {"frequency_cm-1": 972, "symmetry": "B1u (∥ c)", "relative_intensity": 79, "raman_active": false, "kinetic_energy": "O 61%, Si 39%", "motion": "stretches Si–O"}, {"frequency_cm-1": 996, "symmetry": "B3g", "relative_intensity": null, "raman_active": true, "kinetic_energy": "O 77%, Si 23%", "motion": "stretches Si–O"}, {"frequency_cm-1": 996, "symmetry": "B1u (∥ c)", "relative_intensity": 0, "raman_active": false, "kinetic_energy": "O 77%, Si 23%", "motion": "stretches Si–O"}, {"frequency_cm-1": 998, "symmetry": "B2u (∥ b)", "relative_intensity": 100, "raman_active": false, "kinetic_energy": "O 78%, Si 22%", "motion": "stretches Si–O"}, {"frequency_cm-1": 998, "symmetry": "Ag", "relative_intensity": null, "raman_active": true, "kinetic_energy": "O 78%, Si 22%", "motion": "stretches Si–O"}, {"frequency_cm-1": 1017, "symmetry": "B3g", "relative_intensity": null, "raman_active": true, "kinetic_energy": "O 64%, Si 36%", "motion": "stretches Si–O"}, {"frequency_cm-1": 1023, "symmetry": "B3u (∥ a)", "relative_intensity": 76, "raman_active": false, "kinetic_energy": "O 82%, Si 18%", "motion": "stretches Si–O"}, {"frequency_cm-1": 1025, "symmetry": "B1g", "relative_intensity": null, "raman_active": true, "kinetic_energy": "O 81%, Si 19%", "motion": "stretches Si–O"}, {"frequency_cm-1": 1034, "symmetry": "Ag", "relative_intensity": null, "raman_active": true, "kinetic_energy": "O 58%, Si 42%", "motion": "stretches Si–O"}, {"frequency_cm-1": 1034, "symmetry": "B2u (∥ b)", "relative_intensity": 2, "raman_active": false, "kinetic_energy": "O 58%, Si 42%", "motion": "stretches Si–O"}, {"frequency_cm-1": 1070, "symmetry": "Au", "relative_intensity": null, "raman_active": false, "kinetic_energy": "O 82%, Si 18%", "motion": "stretches Si–O"}, {"frequency_cm-1": 1072, "symmetry": "B2g", "relative_intensity": null, "raman_active": true, "kinetic_energy": "O 82%, Si 18%", "motion": "stretches Si–O"}, {"frequency_cm-1": 1133, "symmetry": "B3u (∥ a)", "relative_intensity": 2, "raman_active": false, "kinetic_energy": "O 85%", "motion": "stretches Si–O"}, {"frequency_cm-1": 1135, "symmetry": "B1g", "relative_intensity": null, "raman_active": true, "kinetic_energy": "O 85%, Si 15%", "motion": "stretches Si–O"}, {"frequency_cm-1": 1176, "symmetry": "B1u (∥ c)", "relative_intensity": 100, "raman_active": false, "kinetic_energy": "O 80%, Si 20%", "motion": "stretches Si–O"}, {"frequency_cm-1": 1257, "symmetry": "B3g", "relative_intensity": null, "raman_active": true, "kinetic_energy": "O 73%, Si 27%", "motion": "stretches Si–O"}]}}, "structure": {"cell": {"a": 6.337, "b": 4.922, "c": 16.201}, "sites": [["Ag", "8d", 0.1163, 0.2285, 0.0384], ["Si", "8d", 0.1076, 0.2352, 0.8381], ["O", "4c", 0, 0.7037, 0.25], ["O", "8d", 0.0453, 0.3041, 0.586], ["O", "8d", 0.1751, 0.0855, 0.3434]], "relaxed_in": "r²SCAN", "starting_structure": "a calculated one from the Materials Cloud three-dimensional crystals database, as copied in the data set Massive Atomic Diversity"}, "ground_state": {"method": "r²SCAN", "program": "dft", "energy_above_hull_meV_per_atom": 40, "magnetic_order": "none"}, "notes_on_the_results": {"notes": ["The second strongest line, at 998 cm⁻¹, is 100% as strong as the strongest, so a small error could make them change places. No line or strength counts as a value, since the structure is unstable.", "The Born charges, as means over directions and each element's atoms, are 1.24 for Ag, 3.44 for Si and −1.87 for O. A line's dipole needn't follow from the mean Born charges, since their principal values run from 0.93 to 1.48 for Ag and from −3.79 to −1.03 for O.", "An imaginary frequency means that in r²SCAN the crystal would distort along that vibration. Moving the atoms along the vibration at 27i cm⁻¹ would lower the space group to P2_1/c."]}, "run_times": {"this_property": ["r²SCAN DFPT Γ-point phonons, permittivity and Born charges with their ground state (36 atoms, 40 k-points, further k-points of its own for the field's response): 4.4 min on 16 vCPUs (AMD EPYC)."]}}